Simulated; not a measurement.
{"formula": "RbLu2CuSe3S", "space_group": "Cmcm", "property": "spin–orbit splittings at the band edges", "method": {"name": "r²SCAN with spin–orbit coupling", "program": "dft", "known_error": "In our tests on 11 semiconductors with no atom heavier than tellurium, r²SCAN's split-off energies were typically 5% under the measured ones (in Carrier and Wei, arXiv:cond-mat/0403409), while its gaps are usually too narrow, and its spin splittings have had only one test against measurement (Sakano et al., arXiv:1205.3005)."}, "notes": ["The bands, and so the gap, were made self-consistent with spin–orbit coupling, with no atom moved.", "The crystal has an inversion, which with time reversal keeps every level twofold, so no band's spins are split.", "Coordinates of k are in the reciprocal axes of the conventional cell.", "The remaining notes are on the crystal's structure and ground state.", "r²SCAN puts Cu's and Ag's filled d levels too high, so such a compound's gap is typically 0.6 to 1.1 eV too narrow, and can close."], "structure": {"cell": {"a": 4.02, "b": 13.915, "c": 14.011}, "sites": [["Rb", "4c", 0, 0.1022, 0.25], ["Lu", "8f", 0, 0.3658, 0.0678], ["Cu", "4c", 0, 0.8391, 0.25], ["Se", "4a", 0, 0, 0], ["Se", "8f", 0, 0.2642, 0.6087], ["S", "4c", 0, 0.4224, 0.25]], "relaxed_in": "r²SCAN", "starting_structure": "a calculated one from the Open Quantum Materials Database"}, "values": {"r²SCAN_gap_without_the_coupling_eV": 1.35, "r²SCAN_gap_with_the_coupling_eV": 1.32, "valence_top_at": "Γ", "conduction_bottom_at": "zone-boundary point k = (0, 1, 0)", "valence_split_off_energy_eV": 0.1, "valence_spin_splitting_meV": 0, "valence_spin_splitting_coefficient_α_eV_Å": 0, "conduction_spin_splitting_meV": 0, "conduction_spin_splitting_coefficient_α_eV_Å": 0}, "ground_state": {"method": "r²SCAN", "program": "dft", "energy_above_hull_meV_per_atom": 2, "magnetic_order": "none"}, "notes_on_the_results": {"notes": ["Without the coupling, the valence edge at Γ has three levels within 137 meV. With it, the second pair of levels there lies 80 meV lower than the first, and the third 183 meV lower. That fits one threefold level which the crystal field has split, with a split-off energy of 102 meV, though the levels' orbitals weren't examined.", "Without the coupling, the conduction edge isn't a threefold level that lies clear of the other bands, so it gets no split-off energy."]}, "run_times": {"this_property": ["r²SCAN+SOC single point with band energies (16 atoms, 24 k-points, with a search for the band edges over many further k-points): 34 s on 16 vCPUs (Intel Xeon)."]}}